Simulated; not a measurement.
{"formula": "Tl3Co(NO2)6", "space_group": "Fm-3", "property": "orbital make-up of the electronic states", "method": {"name": "r²SCAN+U (U = 2.3 eV on Co), with Löwdin's projections of the states", "program": "our DFT code", "known_error": "In our tests on eleven compounds of Cr to Ni, VASP's U, which acts on other orbitals than our DFT code's, gave the d states 1 to 9 points more of the valence edge, in one made the lowest empty state another band's, and moved the d states' centre up by up to 0.4 eV and the anion's p down by up to 0.6 in the five where those were compared, while another choice of orbitals often changes a share by 10 to 60% of itself."}, "notes": ["Our DFT code projects the states on free atoms' orbitals, made orthogonal by Löwdin's method, and our own script averages over energy, so counts and shares are approximate.", "A shell's centre is the mean energy of the middle 80% of its filled states, over all its element's atoms, and its marks are the means around their 10% and 90% points. Its count includes its share of the bonds, so a formally empty shell has one too.", "Energies are from the valence-band top, and states are counted down to −12 eV, or −17 for Tl 6s. A shell may have gaps between its marks, so its centre is a mean and needn't be a level. Weight in a distant band can pull a mark far out, and the centre too.", "The U lowers the filled states of the shell that it acts on and raises the empty ones, so these figures depend on its size.", "The shares of the highest filled and the lowest empty state are means over any states that are degenerate with them. Those within 0.3 eV can differ, since a flatter band nearby can outweigh that state.", "The rest of the states lies in shells that aren't named, such as most elements' outer s, or in no orbital, as between the atoms. Most metals' empty p shells aren't projected on, so their neighbours' counts and shares take in part of that weight.", "These states are calculated without spin–orbit coupling, which would split Tl 6p.", "The remaining notes are on the crystal's structure and ground state.", "In a compound of low-spin Fe, Co or Ni without moments, the gap in r²SCAN+U can be too wide as well as too narrow.", "With spin–orbit coupling a gap in r²SCAN+U is usually too narrow, so it needn't be nearer the real one than the gap without."], "caution": "Some of these results are doubtful; see the notes after them.", "structure": {"cell": {"a": 10.713}, "sites": [["Tl", "4a", 0, 0, 0], ["Tl", "8c", 0.25, 0.25, 0.25], ["Co", "4b", 0.5, 0.5, 0.5], ["N", "24e", 0.3184, 0, 0], ["O", "48h", 0, 0.0999, 0.2607]], "relaxed_in": "r²SCAN+U (U = 2.3 eV on Co)", "starting_structure": "a calculated one from the Materials Cloud three-dimensional crystals database, as copied in the data set Massive Atomic Diversity"}, "values": {"filled_shells": {"Tl 6s": {"electrons_per_atom": 1.9, "centre_eV": -3.55, "lower_mark_eV": -5.1, "upper_mark_eV": -1.0}, "Tl 6p": {"electrons_per_atom": 0.5, "centre_eV": -4.87, "lower_mark_eV": -10.5, "upper_mark_eV": -1.5}, "Co 3d": {"electrons_per_atom": 7.5, "centre_eV": -2.84, "lower_mark_eV": -5.8, "upper_mark_eV": -1.9}, "N 2p": {"electrons_per_atom": 2.5, "centre_eV": -7.98, "lower_mark_eV": -9.7, "upper_mark_eV": -4.9}, "O 2p": {"electrons_per_atom": 4.4, "centre_eV": -4.52, "lower_mark_eV": -9.1, "upper_mark_eV": -1.6}}, "shares_within_0.3_eV_of_the_valence_band_top_percent": {"O 2p": 52, "Tl 6s": 31, "N 2p": 8, "Co 3d": 2, "the rest": 7}, "shares_within_0.3_eV_of_the_conduction_band_bottom_percent": {"N 2p": 40, "O 2p": 38, "Tl 6p": 13, "Co 3d": 5, "the rest": 3}, "shares_of_the_highest_filled_state_percent": {"O 2p": 53, "Tl 6s": 31, "N 2p": 8, "the rest": 8}, "shares_of_the_lowest_empty_state_percent": {"N 2p": 42, "O 2p": 39, "Tl 6p": 17, "the rest": 2}}, "ground_state": {"method": "r²SCAN+U", "program": "our DFT code", "energy_above_hull_meV_per_atom": 97, "magnetic_order": "none"}, "notes_on_the_results": {"notes": ["What a shell has below the lowest energy that is counted, as in the 2s bands of N, O and F, is left out, so its count can be short. That limit may run through a band here, so the marks and centres of Tl 6p may depend on it."]}, "run_times": {"this_property": ["Our DFT code, r²SCAN+U single point with density of states (22 atoms, 4×4×4 k-mesh, 9×9×9 k-mesh for the density of states): 24 s on 16 vCPUs (AMD EPYC)."]}}